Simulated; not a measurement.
{"formula": "Cu5Au2Zn4", "space_group": "C2/m", "property": "relaxed structure and formation energy", "method": {"name": "r²SCAN", "program": "dft", "known_error": "On alloys and other crystals with few anions or none in our tests, it missed measured formation enthalpies by 0.05 eV per atom and volumes by 1.5% on average. Its competing phases and elements may have used any of our builds. Put on one zero, their energies agreed within 0.13 meV per atom in nine of ten, but about one magnetic run in fifty ended in another state."}, "notes": ["A learned potential took the relaxation's first steps, and DFT finished it. No distortion of lower symmetry was looked for, except any that an order of spins or orbitals brings, so the crystal may be unstable against one.", "The values with spin–orbit coupling rest on a further run, with no atom moved. All the others leave it out.", "The hull is built from a list of measured and predicted phases of these elements, in the same method. Most of those were relaxed by a learned potential and then loosely by DFT, which in a few left the potential's cell as it was.", "In our tests the cohesive energies of 22 transition metals missed by 0.4 eV per atom on average, and a compound carries its elements' errors in proportion.", "The states at the Fermi level are averaged over about 0.1 eV.", "A label such as Cu1 counts that element's sites, in the structure's order.", "The formation energy is relative to fcc Cu, fcc Au and hcp Zn.", "Our list of phases has no other structure of this formula, so none was compared."], "structure": {"cell": {"a": 13.775, "b": 3.729, "c": 5.916, "beta": 104.32}, "sites": [["Cu", "2a", 0, 0, 0], ["Cu", "4i", 0.2702, 0, 0.3523], ["Cu", "4i", 0.3594, 0, 0.8292], ["Au", "4i", 0.0971, 0, 0.4539], ["Zn", "4i", 0.1819, 0, 0.9152], ["Zn", "4i", 0.4571, 0, 0.2584]], "relaxed_in": "r²SCAN", "before_relaxation": {"source": "a calculated one from the Alexandria database", "space_group": "C2/m", "cell": {"a": 13.958, "b": 3.742, "c": 6.078, "beta": 104.38}, "sites": [["Cu", "2a", 0, 0, 0], ["Cu", "4i", 0.2693, 0, 0.3514], ["Cu", "4i", 0.3603, 0, 0.83], ["Au", "4i", 0.0971, 0, 0.455], ["Zn", "4i", 0.1819, 0, 0.9143], ["Zn", "4i", 0.4569, 0, 0.2582]]}}, "values": {"formation_energy_eV_per_atom": -0.108, "energy_above_hull_meV_per_atom": 27, "cohesive_energy_eV_per_atom": 3.04, "band_gap_eV": 0.0, "states_at_fermi_level_per_eV_per_atom": 0.27, "unenhanced_sommerfeld_coefficient_mJ_per_K2_per_mol_of_atoms": 0.64, "density_g_per_cm3": 10.98, "volume_Å3_per_atom": 13.38, "magnetic_order": "none", "formation_energy_with_spin_orbit_eV_per_atom": -0.116, "band_gap_with_spin_orbit_eV": 0.0, "states_at_fermi_level_with_spin_orbit_per_eV_per_atom": 0.28, "dimensions_of_bonding": 3, "is_polar": false, "nearest_neighbours_Å": {"Cu–Zn": 2.55, "Cu–Au": 2.6}, "neighbours": {"Cu1": "6 Zn (4 at 2.57 and 2 at 2.67 Å), 2 Au at 2.69 Å and 4 Cu at 2.70 Å [cuboctahedron]", "Cu2": "4 Zn (1 at 2.57, 2 at 2.63 and 1 at 2.76 Å), 3 Au (1 at 2.60 and 2 at 2.66 Å) and 5 Cu (2 at 2.62, 2 at 2.71 and 1 at 2.78 Å) [cuboctahedron]", "Cu3": "5 Zn at 2.55 to 2.70 Å, 5 Cu (2 at 2.62, 2 at 2.70 and 1 at 2.78 Å) and 2 Au at 2.67 Å [cuboctahedron]", "Au": "6 Cu at 2.60 to 2.69 Å, 5 Zn (1 at 2.69, 2 at 2.73 and 2 at 2.75 Å) and 1 Au at 2.86 Å [cuboctahedron]", "Zn1": "7 Cu at 2.55 to 2.67 Å, 4 Zn (2 at 2.66 and 2 at 2.69 Å) and 1 Au at 2.69 Å [cuboctahedron]", "Zn2": "5 Cu at 2.56 to 2.76 Å, 3 Zn (2 at 2.69 and 1 at 2.81 Å) and 4 Au (2 at 2.73 and 2 at 2.75 Å) [cuboctahedron]"}, "lowest_mixture_of_other_formulas": [{"formula": "Cu3Zn", "space_group": "I4/mmm", "share_of_atoms": 0.545, "formation_energy_eV_per_atom": -0.076, "structure_is_by_analogy": true}, {"formula": "AuZn", "space_group": "P2_13", "share_of_atoms": 0.273, "formation_energy_eV_per_atom": -0.232, "structure_is_by_analogy": true}, {"formula": "CuAuZn2", "space_group": "I-4m2", "share_of_atoms": 0.182, "formation_energy_eV_per_atom": -0.172, "structure_is_from": "Alexandria"}], "energy_above_that_mixture_meV_per_atom": 27}, "notes_on_the_results": {"notes": ["The AuZn in the mixture lies 10 meV per atom below a measured form, which is in space group Pm-3m (COD 1510322).", "The CuAuZn₂ in the mixture lies 15 meV per atom below a measured form, which is in space group Fm-3m (COD 1510118).", "No lower state came from starting with parallel spins."]}, "run_times": {"relaxation_and_ground_state": ["The learned potential PET-MAD, first guess at the structure, which DFT may not use (11 atoms): 9 s on 4 vCPUs (Intel Xeon).", "r²SCAN single point, 2 runs (11 atoms): 13 s (225 k-points, light settings) and 17 s (72 k-points, spin-polarised) on 4 vCPUs (AMD EPYC).", "r²SCAN single point, 3 runs (11 atoms): from 8 s (225 k-points, spin-polarised, light settings) to 13 s (588 k-points) on 16 vCPUs (AMD EPYC), summing to 31 s.", "r²SCAN relaxation, 2 runs (11 atoms, 5 steps): 15 s (280 k-points) and 25 s (588 k-points) on 16 vCPUs (AMD EPYC).", "r²SCAN single point with band energies (11 atoms, 336 k-points, bands at 404 k-points): 17 s on 16 vCPUs (AMD EPYC).", "r²SCAN single point with density of states (11 atoms, 135 k-points, 1,080-point k-mesh for the density of states): 10 s on 16 vCPUs (AMD EPYC).", "r²SCAN+SOC single point with density of states (11 atoms, 135 k-points, 1,080-point k-mesh for the density of states): 41 s on 16 vCPUs (AMD EPYC).", "Together these used 40 vCPU-minutes."]}}